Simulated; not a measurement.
{"formula": "CsGeB3O7", "space_group": "Pna2_1", "property": "relaxed structure and ground state", "method": {"name": "HSEsol", "program": "dft", "in_general": "The crystal is relaxed with density functional theory in a plane-wave PAW code, using HSEsol, a hybrid of PBEsol with a quarter of exact exchange at short range, with spin. DFT starts from a learned potential's guess (PET-MAD or PET-OMat) where that lies near the starting structure, and from the starting structure too where the guess goes far. A few collinear magnetic orders are tried wherever a moment survives, and the relaxation keeps the starting symmetry unless such an order lowers it. All this is at 0 K, for perfectly ordered crystals, without zero-point energy, spin–orbit coupling, a Hubbard U or long-range dispersion forces. Here r²SCAN relaxes each crystal first and searches its magnetic orders. HSEsol then relaxes it again on a coarser k-mesh, and its energy is corrected to the usual mesh by the change that r²SCAN shows between the two. In HSE06, where we tested it, that leaves an error of about 2 meV per atom in an insulator, and up to 20 in a metal. Where both functionals give a crystal no moments and a gap of over 0.15 eV, and r²SCAN shows that the coarser mesh displaces its structure, that is corrected in the same way.", "caveats": ["HSEsol keeps HSE06's screening length, which HSE06's authors chose partly by its agreement with 13 solids' measured band gaps, and this crystal may have been among them."]}, "structure": {"cell": {"a": 9.523, "b": 9.817, "c": 6.985}, "sites": [["Cs", "4a", -0.0014, 0.1734, 0], ["Ge", "4a", 0.2291, 0.39, 0.4859], ["B", "4a", 0.0402, 0.7175, 0.9521], ["B", "4a", 0.1532, 0.565, 0.1899], ["B", "4a", 0.1741, 0.5102, 0.8592], ["O", "4a", 0.0745, 0.674, 0.1465], ["O", "4a", 0.0926, 0.6162, 0.8119], ["O", "4a", 0.1029, 0.8503, 0.9135], ["O", "4a", 0.1104, 0.2644, 0.4299], ["O", "4a", 0.1883, 0.5463, 0.3777], ["O", "4a", 0.2014, 0.478, 0.0498], ["O", "4a", 0.237, 0.4243, 0.7319]], "relaxed_in": "HSEsol", "starting_structure": "a measured one from the Crystallography Open Database", "before_relaxation": {"space_group": "Pna2_1", "cell": {"a": 9.542, "b": 9.823, "c": 7.009}, "sites": [["Cs", "4a", 0.0035, 0.173, 0], ["Ge", "4a", 0.2301, 0.3904, 0.4883], ["B", "4a", 0.0394, 0.7178, 0.9548], ["B", "4a", 0.1524, 0.5646, 0.1914], ["B", "4a", 0.1749, 0.5109, 0.8611], ["O", "4a", 0.0742, 0.6744, 0.1482], ["O", "4a", 0.0919, 0.6163, 0.8131], ["O", "4a", 0.1014, 0.8522, 0.9145], ["O", "4a", 0.1125, 0.2635, 0.432], ["O", "4a", 0.1875, 0.5469, 0.3796], ["O", "4a", 0.2008, 0.4781, 0.0514], ["O", "4a", 0.2386, 0.4247, 0.7342]]}}, "values": {"volume_Å3_per_atom": 13.6, "density_g_per_cm3": 3.56, "formation_energy_eV_per_atom": -2.387, "band_gap_eV": 6.74, "least_direct_gap_eV": 6.74, "magnetic_order": "none"}, "measured": ["Measured at an unlisted temperature: a = 9.542 Å, b = 9.823 Å and c = 7.009 Å (Kong et al., Inorganic Chemistry, 2008; COD 4306484). The relaxed volume is 0.6% smaller. In the measured cell, the relaxed fractional coordinates put every atom within 0.05 Å of its measured place."], "notes_on_the_results": {"notes": ["Relaxed CsGeB₃O₇: space group Pna2_1, 48 atoms in the primitive cell, 13.60 Å³ per atom, 3.56 g/cm³", "Neighbours: Cs has 12 O at 2.97 to 3.87 Å and 1 Ge at 3.80 Å [2 more O at 4.22 Å]. Ge has 4 O (2 at 1.72 and 2 at 1.75 Å) [GeO₄ tetrahedron, angles 105 to 113°]. B1 has 4 O (1 at 1.45, 2 at 1.46 and 1 at 1.48 Å). B2 and B3 have 3 O at 1.34 to 1.39 Å. O1 and O2 have 2 B at 1.34 to 1.48 Å (124 to 125° apart) and 1 Cs at 2.97 to 3.12 Å. O3 and O5 have 1 B at 1.37 to 1.46 Å, 1 Ge at 1.72 to 1.75 Å (B–O–Ge 122 to 126°) and 2 Cs at 3.05 to 3.39 Å. O4 has 1 B at 1.45 Å, 1 Ge at 1.72 Å (B–O–Ge 123°) and 1 Cs at 3.31 Å. O6 has 2 B at 1.38 and 1.39 Å (118° apart) and 2 Cs at 3.22 and 3.58 Å. O7 has 1 B at 1.36 Å, 1 Ge at 1.75 Å (B–O–Ge 138°) and 3 Cs (1 at 3.26, 1 at 3.84 and 1 at 3.87 Å). The shortest Cs–B distance is 3.35 Å.", "Formation energy: −2.387 eV per atom, from bcc Cs (space group Im-3m), Ge (space group Fd-3m), α-rhombohedral B (space group R-3m) and O₂ molecules.", "Magnetism: no moments.", "r²SCAN had relaxed the crystal to 13.80 Å³ per atom.", "Band gap (HSEsol): 6.74 eV, direct, at Γ. On this structure r²SCAN's gap is 5.64 eV, and direct."]}, "run_times": {"this_calculation": ["The learned potential PET-MAD, first guess at the structure, which DFT may not use (48 atoms): 22 s on 4 vCPUs (AMD EPYC).", "r²SCAN single point, 3 runs (48 atoms): from 13 s (16 k-points, spin-polarised) to 42 s (72 k-points) on 16 vCPUs (AMD EPYC), summing to 85 s.", "r²SCAN single point (48 atoms, 8 k-points): 46 s on 4 vCPUs (Intel Xeon).", "r²SCAN relaxation (48 atoms, 16 k-points, 7 steps): 18 s on 16 vCPUs (AMD EPYC).", "HSEsol relaxation (48 atoms, 8 k-points, 7 steps): 27 min on 16 vCPUs (Intel Xeon).", "r²SCAN single point with band energies, 2 runs (48 atoms, 16 k-points): 32 s (bands at 4 k-points) and 46 s (bands at 54 k-points) on 16 vCPUs.", "HSEsol single point (48 atoms, 12 k-points): 2.4 min on 32 vCPUs (Intel Xeon).", "Together these used 9.4 vCPU-hours."]}}